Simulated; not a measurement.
{"subject": "Segregation of H as an interstitial to the metastable form of the coincidence interface of Si-terminated NiSi2(111) with N-terminated TiN(111)", "series": ["Guests as interstitials at the metastable form of the coincidence interface of Si-terminated NiSi2(111) with N-terminated TiN(111), in which the guest changes", "H as an interstitial at the interfaces of NiSi2 (fluorite), in which the other material or the faces that meet changes"], "method": "Plane-wave PAW r²SCAN, at a cutoff of 510 eV, with no spin–orbit coupling, zero-point energy or entropy. The periodic cell has 192 sites and one guest for every 0.88 nm² of the interface, 10.1 Å from its images. Its size is fixed, and its second interface, whose atoms are held, is 16.1 Å away across the NiSi2. The learned potential PET-MAD proposed forms at the interface from 66 starts. r²SCAN relaxed 6 of those forms, mostly the likeliest to be lowest. The perfect crystal, in a cell of 96 sites, was searched likewise. The potential also started the guest on the host's sites, with that atom pushed into a hole or onto the face, and in further holes. Forms that DFT found lower from those are included. Throughout, the perfect crystal included, the guest is an added atom. It may prefer another sort of site, which isn't compared here. A guest beside a vacancy wasn't tried, and a large one may lie lower there. Nor was it tried on the sites of the TiN or inside that, where it may lie lower. Relaxations ran to 0.015 eV/Å, looser than the program's default, on 4 k-points with a Gaussian smearing of 0.25 eV. Each energy is a single point on 27 k-points, at a smearing of 0.15 eV, with a search for lower electronic states, extrapolated to no smearing. In those the program solves a few k-points and interpolates to the rest, which isn't its default, and the search's trials take a coarser mesh. The other cells' meshes are about as dense. The other methods are such single points on r²SCAN's lowest structures, scaled to their own volume of NiSi2: PBEsol (480 eV, lengths × 1.0007) and RPBE (480 eV, lengths × 1.0174). Neighbours are an element's atoms up to 1.25 times as far as its nearest. A segregation energy is a form's energy less that of the guest's lowest form in the perfect crystal, so a negative one means that the interface binds it. Whether the guest would dissolve or precipitate isn't tested.", "known_errors": "In our tests on 6 cases at interfaces, twice the area moved the lowest segregation energy by 0.04 eV on average (8% of the mean size, and at most 0.11 eV), and the change in the work of separation by 0.07 eV on average (8% of the mean size, and at most 0.18 eV). Harder searches on other potentials found a form over 0.05 eV lower, in the bulk or at the interface, in none of 20 random cases, and on the faces in 4 of 20. None of those tests had a compound wire or SiO2. An added guest in a conducting compound has many forms. ", "lab_check": "Too few measurements could be compared to pass or fail our segregation energies at interfaces. Against the only one, a loosely measured enthalpy at Al's interface with Al₂O₃, r²SCAN bound the guest too weakly, by 57% of the measured size.", "clean_interface": {"method": "r²SCAN", "surface_cells_of_wire_and_partner": [7, 12], "angle_between_their_shortest_lattice_vectors_deg": 10.9, "wire_strain_percent": 0, "partner_principal_strains_percent": [-2.8, -2.8], "wire_thickness_A": 16.1, "partner_thickness_A": 8.8, "wire_atoms_in_a_full_layer": 21, "wire_atoms_added_at_the_interface": 3, "wires_outer_layers": [{"atoms": 4, "spacing_from_the_partners_first_layer_A": 0.84}, {"atoms": 20, "spacing_from_the_partners_first_layer_A": 2.89}], "pairs_across_the_interface": {"Ni-N": {"shortest_A": 2.85}, "Ni-Ti": {"shortest_A": 3.93}, "Si-N": {"shortest_A": 1.74, "within_2.18_A": {"pairs_per_nm2": 18.2, "mean_A": 1.81}}, "Si-Ti": {"shortest_A": 2.69, "within_3.25_A": {"pairs_per_nm2": 15.9, "mean_A": 2.83}}}, "a_layer_of_the_wire": "It has 3 planes, over which its values are means. The outermost plane is 1.34 Å from the partner's first layer.", "parted_face": "The faces keep the interface's own arrangement or number of atoms, so they aren't both perfect.", "work_of_adhesion_against_a_perfect_face_J_m2": 2.2, "work_of_parting_one_layer_within_the_wire_J_m2": 2.13, "found_by": "learned potentials' searches over translations and the number of the wire's formula units, with the lowest forms relaxed in r²SCAN. The orientation and termination were chosen, and the interface was kept sharp."}, "doubts": ["Some of these results are doubtful; see the notes after them."], "in_the_perfect_crystal": [{"form": "interstitial", "r²SCAN": {"nearest_site_of_the_clean_cell_A": 2.07, "guest_to_neighbours_A": {"Si": [1.76]}, "guest_Voronoi_volume_A3": 9.3, "largest_move_of_the_host_A": 0.31, "guest_Bader_charge_e": -0.56}}, {"form": "interstitial", "r²SCAN": {"nearest_site_of_the_clean_cell_A": 1.39, "guest_to_neighbours_A": {"Ni": [1.57], "Si": [1.64, 1.64]}, "guest_Voronoi_volume_A3": 9.8, "largest_move_of_the_host_A": 0.25, "guest_Bader_charge_e": -0.72, "above_the_lowest_eV": 0.21}}], "at_the_interface": [{"form": "interstitial, 0.2 Å from the plane", "such_places_per_nm2": 1.14, "r²SCAN": {"nearest_site_of_the_clean_cell_A": 1.08, "guest_to_neighbours_A": {"N": [1.04]}, "guest_Voronoi_volume_A3": 10.0, "largest_move_of_the_host_A": 0.16, "guest_Bader_charge_e": 0.36, "segregation_energy_eV": -1.72}}, {"form": "interstitial, on the plane", "such_places_per_nm2": 1.14, "r²SCAN": {"nearest_site_of_the_clean_cell_A": 1.1, "guest_to_neighbours_A": {"N": [1.03]}, "guest_Voronoi_volume_A3": 10.4, "largest_move_of_the_host_A": 0.16, "guest_Bader_charge_e": 0.39, "segregation_energy_eV": -1.71}}, {"form": "interstitial, on the plane", "such_places_per_nm2": 1.14, "r²SCAN": {"nearest_site_of_the_clean_cell_A": 1.09, "guest_to_neighbours_A": {"N": [1.03]}, "guest_Voronoi_volume_A3": 10.1, "largest_move_of_the_host_A": 0.17, "guest_Bader_charge_e": 0.39, "segregation_energy_eV": -1.58}}, {"form": "interstitial, 1.0 Å from the plane", "such_places_per_nm2": 1.14, "r²SCAN": {"nearest_site_of_the_clean_cell_A": 1.61, "guest_to_neighbours_A": {"Ni": [1.57], "Si": [1.67], "N": [2.14, 2.54]}, "guest_Voronoi_volume_A3": 10.3, "largest_move_of_the_host_A": 0.07, "guest_Bader_charge_e": -0.41, "segregation_energy_eV": -1.45}}, {"form": "interstitial, 1.0 Å from the plane", "such_places_per_nm2": 1.14, "r²SCAN": {"nearest_site_of_the_clean_cell_A": 1.43, "guest_to_neighbours_A": {"Si": [1.59], "Ni": [1.6]}, "guest_Voronoi_volume_A3": 10.7, "largest_move_of_the_host_A": 0.23, "guest_Bader_charge_e": -0.55, "segregation_energy_eV": -1.41}}, {"form": "interstitial, 0.9 Å from the plane", "such_places_per_nm2": 1.14, "r²SCAN": {"nearest_site_of_the_clean_cell_A": 1.48, "guest_to_neighbours_A": {"Ni": [1.52], "Si": [1.71]}, "guest_Voronoi_volume_A3": 10.2, "largest_move_of_the_host_A": 0.1, "guest_Bader_charge_e": -0.45, "segregation_energy_eV": -1.39}}], "lowest_form": {"segregation_energy_eV": {"r²SCAN": -1.72, "PBEsol": -1.58, "RPBE": -1.59}, "agreement": "The methods agree on the sign. In r²SCAN, PBEsol and RPBE the interface binds the guest. They span 0.14 eV, or 8% of the largest."}, "cohesion": {"method": "The cell is parted between its two materials by 13 Å of vacuum, with a dipole correction, and relaxed. The change in the work of separation is the guest's energy on the faces less that in its lowest form at the interface (Rice and Wang's measure), so a positive one strengthens it and a negative one embrittles it. This is ideal brittle parting, with no plasticity, and it matters only as far as the guest gathers there. r²SCAN relaxed 4 of the potential's forms on the faces. The two materials stay joined at the cell's second interface.", "lab_check": "This sort missed its lab check, of the sign of a guest's effect on adhesion. With the guest in the lowest form that counted on either face, r²SCAN (in some cases r²SCAN+rVV10) had the right sign in 12 of 13 cases where it lowers a measured adhesion, and in 6 of 11 where it raises one (3 of 11 before we found values on oxides' faces unsound, and stopped counting them). With the guest kept on the wire's face those were 9 of 13 and 9 of 11. Most of the measurements are loose, and a bare face can be far more reactive than a real one.", "doubts": ["Some of these results are doubtful; see the notes after them."], "with_the_guest_on_the_face_of_the_wire": {"form": "added, 1.1 Å beyond the outermost plane of the face of NiSi2", "r²SCAN": {"guest_to_neighbours_A": {"Si": [1.49]}, "largest_move_of_the_host_A": 2.52, "guest_Bader_charge_e": -0.66, "change_in_work_function_eV": 0.05, "segregation_energy_eV": -2.51}, "change_in_work_of_separation_eV_per_guest": {"r²SCAN": -0.79, "PBEsol": -0.44, "RPBE": -0.58}, "at_this_coverage": {"r²SCAN": {"J_m2": -0.14, "percent_of_the_clean_work": -5.5}}, "agreement": "The methods agree on the sign. In r²SCAN, PBEsol and RPBE it lowers the work of this parting, which isn't the easiest. They span 0.35 eV, or 44% of the largest."}, "with_the_guest_on_the_face_of_the_other_material": {"form": "added, 1.1 Å beyond the outermost plane of the face of TiN", "r²SCAN": {"guest_to_neighbours_A": {"N": [1.02]}, "largest_move_of_the_host_A": 0.08, "guest_Bader_charge_e": 0.45, "change_in_work_function_eV": -0.66, "segregation_energy_eV": -3.21}, "change_in_work_of_separation_eV_per_guest": {"r²SCAN": -1.5, "PBEsol": -1.42, "RPBE": -1.31}, "at_this_coverage": {"r²SCAN": {"J_m2": -0.27, "percent_of_the_clean_work": -10.5}}, "agreement": "The methods agree on the sign. In r²SCAN, PBEsol and RPBE it lowers the work of separation of the interface. They span 0.19 eV, or 13% of the largest."}, "notes_on_the_results": {"doubts": ["The clean NiSi2 parts more easily within itself, so this isn't where the joint would break, and its own atoms may also gain by staying on the other face.", "So its faces are metastable, and the value of a guest that disturbs them is unsure by up to about 1.4 eV."]}}, "structure": {"about": "The lowest form at the interface, relaxed in r²SCAN, in Å, from the guest outwards. The interface is normal to z.", "cell": [[9.52, 3.298, 0.0], [-7.616, 6.596, 0.0], [-0.098, -0.269, 24.873]], "atoms": "H 0.00 0.00 0.00; N 0.44 -0.56 0.76; Ni -0.19 0.38 -2.06; Ti -1.03 0.70 1.97; Si 1.65 -1.66 -0.10; Si -2.20 -0.39 -0.99; N -0.57 2.33 0.75; N -2.51 -0.01 0.73; Si -0.24 2.46 -1.01; Ti 1.83 0.18 2.17; Ti -0.11 -2.05 2.16; N 2.29 1.81 0.82; Si -0.03 -1.78 -2.71; N 3.03 -0.88 0.80; N -1.56 -2.74 0.95; N 1.11 -3.11 0.86; Si 1.84 1.32 -2.75; N 0.55 1.25 3.29; Si 3.53 0.70 0.01; Ti 0.83 2.87 2.09; N -1.35 -0.96 3.25; Si -0.44 -3.70 0.00; Si -1.95 1.55 -2.77; Ti -2.94 -1.59 1.90; Ni -2.05 -2.78 -1.85; Ni 2.02 -2.66 -2.06; N 1.55 -1.53 3.29; Si 2.51 3.45 0.04; N -2.27 1.75 3.18; Si 0.01 0.38 -4.30; Ti -1.97 3.38 1.86; Ti 2.85 -2.69 2.08; Ti -3.88 1.18 1.83; Ni 1.80 3.48 -2.11; Ni -0.04 -3.99 -2.06; Ni 3.95 0.42 -2.11; Ni -3.89 0.59 -2.18; Ti 0.26 -0.40 4.52; Ni -1.88 3.68 -2.11; N -3.61 2.84 0.72; Si -3.76 2.77 -1.06; N 3.42 0.65 3.36; N 1.35 4.59 0.85; Si -3.71 -1.68 -2.77; Ti 3.79 2.34 2.22; N -0.40 -3.73 3.33; Si 3.91 -1.75 -2.75; N 4.90 1.16 0.98; Ti -0.67 2.33 4.53; N -0.41 3.95 3.28; Ti -2.61 0.11 4.46; Ti 4.72 -0.52 2.10; N -4.14 -0.44 3.27; Ti 2.16 1.80 4.58; N 2.46 3.43 3.36; Si -1.84 -2.90 -4.19; Ni 0.01 -1.80 -5.16; Ti -1.66 -2.64 4.52; Si 1.96 -2.82 -4.32; Ti 3.11 -0.97 4.56; Ti 1.23 -3.17 4.54; Ni -1.85 1.51 -5.17; Ni 1.93 1.44 -5.17; N -5.59 0.64 0.95; Si -3.77 0.45 -4.40; Si 3.86 0.39 -4.36; N 4.39 -2.13 3.28; N -0.98 0.71 5.76; Si 5.79 -0.95 -0.94; Si -5.67 -0.67 -1.76; Si 1.92 3.66 -4.35; Si -1.87 3.72 -4.34; N 1.86 0.11 5.77; N -0.06 -2.07 5.69; N 5.94 -1.45 0.79; Si -1.85 -0.68 -5.91; Si 1.93 -0.72 -5.92; Ti -3.53 2.83 4.51; Si 0.04 2.62 -5.88; N -5.07 2.29 3.29; Ti 1.22 4.52 4.57; N 0.87 2.89 5.82; Ni -3.73 -1.79 -5.13; Si -5.76 1.70 -2.75; N -2.92 -1.50 5.74; Ni 3.86 -1.79 -5.21; Ti 5.00 1.19 4.56; N 2.84 -2.69 5.78; N -1.96 3.40 5.85; N -3.83 1.21 5.80; N 6.27 0.10 3.29; Ti -1.23 -0.94 6.91; Ti -5.42 0.67 4.55; Si 0.01 -3.98 -5.89; Ti 0.67 1.21 7.07; Ti -6.67 1.82 2.21; Ti 1.51 -1.65 6.92; N 3.75 2.32 5.81; Si -3.77 2.61 -5.90; N 4.69 -0.46 5.82; Ti -2.22 1.72 7.10; Ti 5.94 -1.56 4.56; Si 0.03 -1.80 -7.46; Ti 7.47 -1.03 2.08; Ni -5.70 1.54 -5.15; Si 1.93 1.48 -7.45; Si -1.86 1.51 -7.47; Ti -0.47 -3.66 6.94; Ti 3.44 0.60 7.06; N 0.38 -0.48 8.09; Ti -4.13 -0.40 7.04; Si -5.68 -0.70 -5.83; Ti -0.36 4.04 7.13; Ti 2.43 3.45 7.05; Si 7.60 -1.79 -2.66; Si 5.76 -0.68 -5.90; Ni -1.85 -0.69 -8.27; N -0.60 2.32 8.16; Si -3.75 -1.79 -7.44; Ni 1.93 -0.72 -8.27; N -2.47 0.03 8.23; Ti 4.32 -2.11 7.13; Si 3.85 -1.80 -7.49; N -1.67 -2.50 8.09; Ni 0.04 2.62 -8.23; N 1.11 -3.27 8.10; N 2.28 1.78 8.32; N 2.97 -1.05 8.26; Si 0.05 0.42 -9.01; N -6.73 1.76 5.77; Ti -5.18 2.23 7.06; Ni 0.02 -3.98 -8.26; N -3.58 2.77 8.16; Ni 7.64 -1.76 -5.13; Ni -3.76 2.59 -8.24; Ti 6.24 0.21 7.06; Si -5.69 1.52 -7.45; N 7.49 -0.97 5.78; Si 1.58 -0.81 9.40; Si -1.88 -2.89 -9.02; Si 1.95 -2.91 -9.02; Si -1.97 -1.27 9.40; Si -3.79 0.39 -8.98; N 4.95 1.31 8.31; Si 3.84 0.42 -8.98; Si 1.97 3.70 -8.98; Si -1.86 3.71 -9.01; Ni -5.67 -0.70 -8.14; N -5.49 0.56 8.31; Ni 5.75 -0.69 -8.25; Si -0.21 2.30 9.83; N 5.92 -1.45 8.16; Si 3.76 2.32 9.19; Si 0.22 -4.14 9.41; Ni 1.84 1.29 10.38; Si -1.85 -0.70 -10.59; Si 1.94 -0.72 -10.59; Ni -0.05 -2.08 10.59; Si 7.65 -1.77 -7.44; Si -3.80 2.45 9.84; Si 0.06 2.62 -10.56; Ni -2.04 1.19 10.64; Si -0.10 0.12 11.14; Ni -3.92 -2.12 10.37; Si 0.03 -3.99 -10.58; Ni 0.08 0.43 -11.33; Ni 3.77 -1.99 10.62; Si 5.75 -1.10 9.84; Ni 0.02 4.46 10.61; Si -3.76 2.57 -10.57; Si 1.87 -3.15 11.14; Si -1.93 -3.21 11.13; N -8.30 1.38 8.26; Si 3.69 0.17 11.22; Si -1.95 3.42 11.19; Si -3.87 0.04 11.22; Ni -1.90 -2.89 -11.35; Ni 1.96 -2.95 -11.34; Si 1.93 3.44 11.22; Ni -5.70 1.18 10.38; Ni -3.79 0.35 -11.29; Ni 3.82 0.44 -11.28; Si -5.67 -0.70 -10.49; Ni 2.00 3.70 -11.28; Si 5.74 -0.69 -10.58; Ni -1.86 3.70 -11.35; Si 0.05 -1.80 -12.07; Si -1.89 1.45 -12.04; Si 1.95 1.54 -12.19; Si 3.82 -1.75 -12.05; Si -3.80 -1.82 -12.19; Si -5.64 1.47 -12.19; Si 7.72 -1.80 -12.06"}, "notes_on_the_results": {"doubts": ["The clean interface is only metastable. "]}, "run_times": ["relaxations with the learned potential PET-MAD, which propose the guest's sites, 4 runs (96 to 192 atoms): 233 to 649 s each on 16 vCPUs (AMD EPYC).", "r²SCAN relaxation, 14 runs (96 to 193 atoms): 94 to 2,248 s each on 8 vCPUs (AMD EPYC, Intel Xeon).", "r²SCAN single point, with a search for lower electronic states, in the DFT code, 3 runs (96 to 97 atoms): 389 to 502 s each on 8 vCPUs (AMD EPYC).", "PBEsol stresses of the perfect crystal, for its lattice, in the DFT code (3 atoms): 6 s on 16 vCPUs (AMD EPYC).", "PBEsol single point, with a search for lower electronic states, in the DFT code, 2 runs (96 to 97 atoms): 231 to 288 s each on 8 vCPUs (AMD EPYC).", "RPBE stresses of the perfect crystal, for its lattice, in the DFT code (3 atoms): 6 s on 16 vCPUs (AMD EPYC).", "RPBE single point, with a search for lower electronic states, in the DFT code, 2 runs (96 to 97 atoms): 248 to 277 s each on 8 vCPUs (AMD EPYC).", "r²SCAN single point, with a search for lower electronic states, in the DFT code, 8 runs (192 to 193 atoms): 702 to 2,374 s each on 16 vCPUs (AMD EPYC, Intel Xeon).", "PBEsol single point, with a search for lower electronic states, in the DFT code, 3 runs (193 atoms): 26 to 38 s each on one H100.", "PBEsol single point, with a search for lower electronic states, in the DFT code, 2 runs (192 atoms): 480 to 879 s each on 16 vCPUs (AMD EPYC, Intel Xeon).", "RPBE single point, with a search for lower electronic states, in the DFT code, 3 runs (193 atoms): 31 to 38 s each on one H100.", "RPBE single point, with a search for lower electronic states, in the DFT code, 2 runs (192 atoms): 628 to 935 s each on 16 vCPUs (AMD EPYC).", "r²SCAN relaxation, 2 runs (192 atoms): 388 to 657 s each on 16 vCPUs (AMD EPYC, Intel Xeon).", "r²SCAN relaxation, 9 runs (192 to 193 atoms): 15 to 28 s each on one H100.", "r²SCAN single point, with a search for lower electronic states, in the DFT code, 2 runs (193 atoms): 77 to 82 s each on one H100."]}